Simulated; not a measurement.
{"case": "As in place of Si at the interface of Sc₃Si₅(11-20) on Si(001)", "method": "The results below are calculated by density functional theory, and not measured. Each follows the name of its functional. The learned potential PET-MAD relaxed 281 starting structures. From its lowest, undistorted sites and displacements of the best, r²SCAN in our DFT code (PAW, 500 eV, Gaussian smearing of 0.1 eV) relaxed 27 to 0.02 eV/Å on a shifted 3×2 k-mesh, and gave the listed sites' values on 6×4. The slab has a dipole correction. Its two ends are held, at the distance that PET-MAD's relaxation or else the clean cell gave, unless r²SCAN's stress across it was over 0.3 GPa and so reset that. HSE06, also in our DFT code, ran on the whole cell at r²SCAN's structures. Its value is its difference from r²SCAN on 3×2, added to r²SCAN's. Taking that on 2×1 instead moves the energies and shifts that are given by up to 0.10 eV. For 3 of HSE06's sites our DFT code warned that a state with a gap or unpaired electrons might lie lower, which wasn't pursued. Band edges are the bulk crystal's in the same functional, placed in the cell by the potential at its atoms. For the lower density, only each region's lowest site, and any undistorted rival of a distorted one, were relaxed again by r²SCAN in a wider cell, with spin where they had it and values on 3×3. The meshes leave a change of under about 0.03 eV between the densities unresolved. A site has spin only where a moment is given. Nothing has spin–orbit coupling.", "check_against_measurements": "This method failed its check against measurements: r²SCAN missed 14 segregation and partition energies at silicides and germanides by 0.46 eV (root mean square), against 0.28 eV for guessing zero, though nearly all of those rest on one study each and about half weren't at equilibrium. Its shifts at the lowest site missed 22 measured changes in the effective barrier, mostly at unknown densities of dopant, by 0.26 eV, against 0.29 eV for guessing no change, and had the right sign for only 11 of the 15 that were 0.1 eV or more. No measurement tested the segregation energy from the semiconductor's interior, which site is lowest, the barriers themselves, or any value in HSE06 or at the lower density.", "numerical_checks": "In 24 cases at contacts, r²SCAN single points in VASP came within 0.08 eV of our DFT code's for one segregation energy each and any shift, and a finer k-mesh moved those by up to 0.04 eV. A longer search found no lower site for that energy but for a form of Se in Si that only a dense sheet can take. A slab thinner by a fifth moved four dopants' energies at one contact by up to 0.07 eV from the semiconductor's interior and 0.13 eV from the metal's.", "limits": "This is one ordered interface at 0 K, with one dopant atom in each cell. It has no steps, dislocations, vacancies, clusters or second phases, which can dominate a real sample, and nothing tests whether so much of the dopant would dissolve.", "interface": "Calculated figures here are r²SCAN's, unless another method is named. Sc₃Si₅ (AlB₂ type with ordered vacancies, space group P-62m, with a = 6.30 and c = 3.89 Å before straining) is laid with its (11-20) face on Si(001), and its [0 0 0 1] direction along the semiconductor's [1 −1 0]. The semiconductor has r²SCAN's own lattice, and the contact is strained to fit it, by −0.9% along that direction and +5.8% across it. That leaves it under a mean tension of 2.7 GPa, which a relaxed film lacks. That stress lowers a dopant's energy inside the contact by about 0.08 eV for each 5 Å³ that it adds, and does the opposite for one that shrinks the crystal. This orientation was picked because it fits a small cell, and needn't be the one in which a real film grows. The Si ends in a plane of 6 Si, with 1 bond between those atoms. The next plane has 4 Si, and the one over it 6 Sc. The bonds from the semiconductor to the contact, up to 1.2 times the sum of the covalent radii, are 12 Si–Sc of 2.97 to 3.13 Å and 8 Si–Si of 2.37 to 2.38 Å. The slab has 29 Å of the semiconductor under 17 Å of the contact. The contact's far face is held on the strained crystal's sites, and is bare. Hydrogen closes every bond of the semiconductor's far face. The learned potential PET-MAD searched over where each crystal ends and how the two lie, with single atoms of Sc and Si added or removed, and r²SCAN relaxed 10 of its lowest structures. The lowest of those was taken. Short anneals with that potential then found no lower arrangement of the same atoms. The search may have missed a lower structure, and kept only abrupt ones, so any mixing or further reaction of the two crystals is left out. The structure wasn't compared with a measured one.", "definitions": "The segregation energy is that of the cell with As on the lowest site found at the interface, less that with it on the lowest found in one side's interior, both in place of Si. It is negative where the dopant prefers the interface, which reaches from about 3.6 Å under the boundary to 4.2 Å over it. The boundary is the height at which Si, below, meets Sc₃Si₅. The energies in sites count from that lowest site at the interface. Every cell is neutral and has one dopant, so in an interior too the dopants form a sheet. Its carriers can pass to the other side, 1 to 2 nm away, so that reference isn't a bulk crystal's at a set Fermi level. The shift is the doped cell's barrier for electrons less the clean cell's, from the electrostatic potential at the deep atoms of each side, so that it includes any band bending in the first 1 to 2 nm. The barrier for holes changes by as much the other way. A barrier lies between the Fermi level and a band edge of bulk Si, and is negative where the Fermi level is in that band. As was also tried in place of Sc or as an interstitial, with DFT only where the potential put that near the lowest. Sites that replace different atoms are compared at the chemical potentials that the crystals Si and Sc₃Si₅ set.", "warnings": ["Some of these results are doubtful; see the notes after them."], "dopant_density_in_1e14_per_cm2": 1.12, "segregation_energy_eV": {"from the interior of Si": {"r2SCAN": -1.21, "HSE06": -1.4}, "from the interior of Sc₃Si₅": {"r2SCAN": -0.41, "HSE06": -0.37}}, "electron_barrier_shift_eV": {"r2SCAN": 0.04, "HSE06": 0.07}, "lowest_site_at_the_interface": {"relaxed_in": "r2SCAN", "place": "the third atomic layer of Sc₃Si₅", "sort": "in place of Si", "height_over_the_boundary_A": 2.8, "neighbours": "1 Si at 2.55 Å and 6 Sc at 2.80 to 2.82 Å", "replaces_atom": 170, "largest_move_of_another_atom_A": 1.2}, "partition_energy_eV": {"inside Sc₃Si₅ less inside Si": {"r2SCAN": -0.8, "HSE06": -1.02}}, "barriers_eV": {"r2SCAN": {"clean": {"for electrons": 0.06, "for holes": 0.71}, "doped": {"for electrons": 0.1, "for holes": 0.67}}, "HSE06": {"clean": {"for electrons": 0.14, "for holes": 1.01}, "doped": {"for electrons": 0.21, "for holes": 0.94}}}, "at_a_lower_density_in_r2SCAN": {"dopant_density_in_1e14_per_cm2": 0.56, "segregation_energy_eV": {"from the interior of Si": -1.16, "from the interior of Sc₃Si₅": -0.42}, "electron_barrier_shift_eV": 0.04, "neighbours_at_the_interface": "1 Si at 2.52 Å and 6 Sc at 2.80 to 2.85 Å"}, "sites": [{"relaxed_in": "r2SCAN", "place": "the interior of Si", "sort": "in place of Si", "height_over_the_boundary_A": -15.6, "neighbours": "4 Si at 2.43 to 2.44 Å", "replaces_atom": 63, "counts_as_the_interface": false, "energy_eV": {"r2SCAN": 1.21, "HSE06": 1.4}, "raises_the_upper_ends_levels_against_the_lowers_by_eV": {"r2SCAN": 0.14}}, {"relaxed_in": "r2SCAN", "place": "the seventh atomic layer of Si", "sort": "in place of Si", "height_over_the_boundary_A": -8.8, "neighbours": "4 Si at 2.43 to 2.44 Å", "replaces_atom": 79, "counts_as_the_interface": false, "energy_eV": {"r2SCAN": 1.2}}, {"relaxed_in": "r2SCAN", "place": "the third atomic layer of Si", "sort": "in place of Si", "height_over_the_boundary_A": -3.4, "neighbours": "4 Si at 2.39 to 2.43 Å", "replaces_atom": 127, "largest_move_of_another_atom_A": 0.8, "counts_as_the_interface": true, "energy_eV": {"r2SCAN": 0.89, "HSE06": 0.91}, "electron_barrier_shift_eV": {"r2SCAN": -0.11, "HSE06": -0.19}}, {"relaxed_in": "r2SCAN", "place": "the first atomic layer of Si", "sort": "in place of Si", "height_over_the_boundary_A": -0.6, "neighbours": "3 Si at 2.44 to 2.51 Å and 2 Sc at 3.14 to 3.15 Å", "replaces_atom": 129, "largest_move_of_another_atom_A": 0.8, "counts_as_the_interface": true, "energy_eV": {"r2SCAN": 0.21}, "electron_barrier_shift_eV": {"r2SCAN": -0.06}}, {"relaxed_in": "r2SCAN", "place": "the first atomic layer of Sc₃Si₅", "sort": "in place of Si", "height_over_the_boundary_A": 0.7, "neighbours": "2 Si at 2.44 Å and 4 Sc at 2.96 to 2.99 Å", "replaces_atom": 137, "largest_move_of_another_atom_A": 0.9, "counts_as_the_interface": true, "energy_eV": {"r2SCAN": 0.1}, "electron_barrier_shift_eV": {"r2SCAN": 0.09}}, {"relaxed_in": "r2SCAN", "place": "the first atomic layer of Sc₃Si₅", "sort": "in place of Si", "height_over_the_boundary_A": 0.7, "neighbours": "2 Si at 2.44 Å and 4 Sc at 2.92 to 2.96 Å", "replaces_atom": 148, "largest_move_of_another_atom_A": 1.3, "counts_as_the_interface": true, "energy_eV": {"r2SCAN": 0.19}, "electron_barrier_shift_eV": {"r2SCAN": 0.01}}, {"relaxed_in": "r2SCAN", "place": "the third atomic layer of Sc₃Si₅", "sort": "in place of Si", "height_over_the_boundary_A": 2.7, "neighbours": "1 Si at 2.56 Å and 6 Sc at 2.81 to 2.86 Å", "replaces_atom": 154, "largest_move_of_another_atom_A": 1.2, "counts_as_the_interface": true, "energy_eV": {"r2SCAN": 0.07, "HSE06": 0.08}, "electron_barrier_shift_eV": {"r2SCAN": 0.05, "HSE06": 0.08}}, {"relaxed_in": "r2SCAN", "place": "the third atomic layer of Sc₃Si₅", "sort": "in place of Si", "height_over_the_boundary_A": 2.8, "neighbours": "1 Si at 2.55 Å and 6 Sc at 2.80 to 2.82 Å", "replaces_atom": 170, "largest_move_of_another_atom_A": 1.2, "counts_as_the_interface": true, "energy_eV": {"r2SCAN": 0.0, "HSE06": 0.0}, "electron_barrier_shift_eV": {"r2SCAN": 0.04, "HSE06": 0.07}}, {"relaxed_in": "r2SCAN", "place": "the interior of Sc₃Si₅", "sort": "in place of Si", "height_over_the_boundary_A": 8.7, "neighbours": "2 Si at 2.47 Å and 6 Sc at 2.87 to 2.95 Å", "replaces_atom": 214, "counts_as_the_interface": false, "energy_eV": {"r2SCAN": 0.49}}, {"relaxed_in": "r2SCAN", "place": "the interior of Sc₃Si₅", "sort": "in place of Si", "height_over_the_boundary_A": 8.9, "neighbours": "2 Si at 2.44 to 2.62 Å and 6 Sc at 2.83 to 3.08 Å", "replaces_atom": 185, "largest_move_of_another_atom_A": 1.1, "counts_as_the_interface": false, "energy_eV": {"r2SCAN": 0.41, "HSE06": 0.37}, "raises_the_upper_ends_levels_against_the_lowers_by_eV": {"r2SCAN": -0.13}}, {"relaxed_in": "r2SCAN", "place": "the interior of Sc₃Si₅", "sort": "in place of Si", "height_over_the_boundary_A": 10.1, "neighbours": "1 Si at 2.58 Å and 6 Sc at 2.81 to 2.89 Å", "replaces_atom": 215, "largest_move_of_another_atom_A": 1.2, "counts_as_the_interface": false, "energy_eV": {"r2SCAN": 0.48}}], "change_in_an_electrons_potential_energy": {"about": "In r²SCAN, with the dopant on that lowest site: the median over the other atoms in slices of 4 Å, against the deep atoms of Si.", "height_over_the_boundary_A": [-29, -27, -22, -18, -14, -10, -6, -2, 2, 6, 10, 14, 17], "eV": [0.0, 0.0, 0.0, 0.0, 0.0, 0.0, 0.0, 0.01, -0.04, -0.01, -0.01, -0.06, -0.06]}, "structures": {"about": "Cartesian positions in Å, both relaxed in r²SCAN. The doped one has the lowest site at the interface, and began from PET-MAD's relaxed structure. Atoms count from 1.", "cell": [[7.6993, 0.0, 0.0], [0.0, 11.5489, 0.0], [0.0, 0.0, 61.4403]], "boundary_z": 37.01, "held_atoms": [1, 2, 9, 10, 17, 18, 25, 26, 33, 34, 41, 42, 49, 50, 51, 52, 53, 54, 55, 56, 57, 58, 59, 60, 203, 204, 205, 206, 207, 208, 231, 232, 233, 234, 235, 236], "clean": ["Si 1.612 9.623 7.817", "Si 1.960 11.547 9.103", "Si 3.880 7.698 10.462", "Si 3.843 9.622 11.823", "Si 5.769 5.773 13.184", "Si 5.771 7.698 14.546", "Si 7.696 3.849 15.907", "Si 7.696 5.773 17.268", "Si 1.611 1.923 7.817", "Si 1.960 3.848 9.103", "Si 3.880 11.547 10.463", "Si 3.843 1.923 11.823", "Si 5.768 9.623 13.184", "Si 5.771 11.548 14.545", "Si 7.696 7.698 15.907", "Si 7.696 9.623 17.268", "Si 1.612 5.772 7.815", "Si 1.960 7.697 9.101", "Si 3.880 3.848 10.462", "Si 3.844 5.773 11.822", "Si 5.768 1.924 13.184", "Si 5.771 3.849 14.545", "Si 7.696 11.548 15.907", "Si 7.696 1.924 17.268", "Si 5.461 9.623 7.817", "Si 5.809 11.547 9.104", "Si 0.031 7.698 10.462", "Si 7.694 9.623 11.823", "Si 1.919 5.773 13.184", "Si 1.922 7.698 14.546", "Si 3.846 3.849 15.907", "Si 3.847 5.773 17.270", "Si 5.461 1.923 7.818", "Si 5.810 3.848 9.103", "Si 0.031 11.548 10.463", "Si 7.693 1.924 11.823", "Si 1.919 9.623 13.184", "Si 1.922 11.548 14.546", "Si 3.846 7.698 15.908", "Si 3.847 9.623 17.269", "Si 5.461 5.773 7.819", "Si 5.810 7.699 9.102", "Si 0.031 3.848 10.463", "Si 7.693 5.774 11.823", "Si 1.919 1.924 13.184", "Si 1.922 3.849 14.545", "Si 3.846 11.548 15.908", "Si 3.847 1.924 17.270", "H 0.139 9.620 7.616", "H 2.179 9.625 6.444", "H 0.138 1.923 7.613", "H 2.178 1.923 6.444", "H 0.140 5.771 7.607", "H 2.183 5.771 6.444", "H 6.030 9.625 6.444", "H 3.989 9.624 7.611", "H 3.988 1.925 7.616", "H 6.027 1.922 6.444", "H 6.025 5.771 6.445", "H 3.988 5.775 7.619", "Si 1.921 1.924 18.631", "Si 1.921 3.849 19.993", "Si 3.847 11.548 21.353", "Si 3.847 1.924 22.714", "Si 5.771 9.623 24.077", "Si 5.768 11.547 25.440", "Si 7.697 7.697 26.792", "Si 7.697 9.624 28.146", "Si 1.915 5.775 29.522", "Si 1.898 7.696 30.891", "Si 3.847 3.857 32.232", "Si 1.921 5.773 18.631", "Si 1.922 7.698 19.992", "Si 3.847 3.849 21.352", "Si 3.847 5.773 22.714", "Si 5.769 1.923 24.079", "Si 5.769 3.849 25.440", "Si 7.697 0.002 26.793", "Si 7.697 1.924 28.158", "Si 1.897 9.624 29.532", "Si 1.901 0.002 30.892", "Si 3.847 7.711 32.206", "Si 1.921 9.623 18.631", "Si 1.921 11.548 19.992", "Si 3.847 7.698 21.353", "Si 3.847 9.624 22.714", "Si 5.769 5.774 24.079", "Si 5.767 7.700 25.440", "Si 7.697 3.848 26.797", "Si 7.697 5.775 28.154", "Si 1.920 1.922 29.522", "Si 1.921 3.849 30.879", "Si 3.847 11.531 32.213", "Si 5.772 1.924 18.631", "Si 5.773 3.849 19.993", "Si 7.697 11.548 21.355", "Si 7.697 1.923 22.720", "Si 1.924 9.623 24.077", "Si 1.926 11.547 25.440", "Si 3.847 7.705 26.812", "Si 3.847 9.624 28.191", "Si 5.779 5.775 29.522", "Si 5.795 7.696 30.891", "Si 7.696 3.840 32.241", "Si 5.772 5.773 18.631", "Si 5.772 7.698 19.992", "Si 7.697 3.849 21.358", "Si 7.697 5.775 22.720", "Si 1.926 1.923 24.079", "Si 1.925 3.849 25.440", "Si 3.847 11.541 26.810", "Si 3.847 1.920 28.165", "Si 5.797 9.624 29.532", "Si 5.793 0.002 30.892", "Si 7.696 7.661 32.301", "Si 5.772 9.623 18.631", "Si 5.772 11.548 19.992", "Si 7.697 7.698 21.355", "Si 7.697 9.623 22.717", "Si 1.925 5.774 24.079", "Si 1.927 7.700 25.440", "Si 3.847 3.849 26.807", "Si 3.847 5.777 28.168", "Si 5.774 1.922 29.522", "Si 5.773 3.849 30.879", "Si 7.696 0.042 32.299", "Si 3.846 5.809 33.565", "Si 5.703 2.028 34.978", "Si 5.066 3.852 36.390", "Si 7.696 0.201 37.576", "Si 3.847 9.616 33.587", "Si 5.723 5.667 34.976", "Si 5.811 7.656 36.257", "Si 3.846 1.902 33.548", "Si 5.766 9.623 34.952", "Si 5.719 0.039 36.260", "Si 7.696 7.516 37.722", "Si 7.696 5.704 33.667", "Si 1.990 2.028 34.978", "Si 2.627 3.852 36.390", "Si 3.846 0.170 37.734", "Si 7.696 9.631 33.609", "Si 1.970 5.667 34.976", "Si 1.881 7.657 36.257", "Si 7.696 1.983 33.689", "Si 1.927 9.623 34.952", "Si 1.974 0.039 36.260", "Si 3.846 7.515 37.580", "Sc 5.730 5.645 38.665", "Sc 5.792 2.062 38.659", "Sc 5.774 9.625 38.505", "Si 7.696 8.463 40.031", "Si 7.696 11.102 39.849", "Si 7.696 3.878 39.493", "Si 7.696 1.880 40.725", "Si 7.696 5.928 40.666", "Sc 5.781 0.092 41.779", "Sc 5.760 7.609 41.782", "Sc 5.772 3.851 41.670", "Si 7.696 2.369 43.061", "Si 7.696 5.395 43.002", "Si 7.696 9.623 42.428", "Si 7.696 7.673 43.831", "Si 7.696 0.046 43.830", "Sc 1.963 5.645 38.665", "Sc 1.901 2.062 38.659", "Sc 1.918 9.625 38.506", "Si 3.846 8.142 39.850", "Si 3.846 10.765 40.042", "Si 3.846 3.824 39.543", "Si 3.846 1.756 40.666", "Si 3.846 5.828 40.740", "Sc 1.912 0.092 41.779", "Sc 1.932 7.609 41.782", "Sc 1.921 3.851 41.670", "Si 3.846 2.286 42.998", "Si 3.846 5.348 43.068", "Si 3.846 9.626 42.438", "Si 3.846 7.661 43.840", "Si 3.846 0.022 43.839", "Sc 5.782 5.914 44.964", "Sc 5.764 1.788 44.961", "Sc 5.775 9.625 44.739", "Si 7.696 8.082 46.165", "Si 7.696 11.174 46.166", "Si 7.696 3.846 45.509", "Si 7.696 1.919 46.977", "Si 7.696 5.784 46.978", "Sc 5.770 0.152 48.126", "Sc 5.772 7.549 48.126", "Sc 5.769 3.851 47.872", "Si 7.696 2.297 49.312", "Si 7.696 5.402 49.315", "Si 7.696 9.626 48.685", "Si 7.696 7.701 50.164", "Si 7.696 -0.001 50.164", "Sc 5.771 5.949 51.251", "Sc 5.772 1.751 51.251", "Sc 5.772 9.624 51.050", "Si 7.696 8.220 52.550", "Si 7.696 11.029 52.549", "Si 7.696 3.850 51.865", "Si 7.696 1.890 53.252", "Si 7.696 5.809 53.252", "Sc 5.771 0.134 54.376", "Sc 5.771 7.565 54.376", "Sc 5.771 3.849 54.126", "Si 7.696 9.624 54.940", "Sc 1.911 5.914 44.963", "Sc 1.928 1.788 44.961", "Sc 1.917 9.625 44.739", "Si 3.846 8.094 46.174", "Si 3.846 11.153 46.172", "Si 3.846 3.856 45.514", "Si 3.846 1.911 46.975", "Si 3.846 5.789 46.975", "Sc 1.922 0.152 48.126", "Sc 1.920 7.549 48.126", "Sc 1.924 3.851 47.872", "Si 3.846 2.293 49.312", "Si 3.847 5.407 49.311", "Si 3.846 9.624 48.685", "Si 3.846 7.702 50.164", "Si 3.846 -0.002 50.165", "Sc 1.922 5.949 51.251", "Sc 1.921 1.751 51.251", "Sc 1.921 9.624 51.050", "Si 3.847 8.220 52.549", "Si 3.847 11.027 52.550", "Si 3.847 3.849 51.864", "Si 3.846 1.890 53.252", "Si 3.846 5.809 53.252", "Sc 1.922 0.134 54.376", "Sc 1.922 7.565 54.376", "Sc 1.922 3.849 54.126", "Si 3.846 9.624 54.940"], "doped": ["Si 1.612 9.623 7.763", "Si 1.960 11.547 9.048", "Si 3.880 7.699 10.405", "Si 3.843 9.624 11.765", "Si 5.768 5.775 13.124", "Si 5.771 7.700 14.484", "Si 7.696 3.851 15.843", "Si 7.695 5.776 17.203", "Si 1.611 1.923 7.763", "Si 1.960 3.848 9.048", "Si 3.880 11.548 10.407", "Si 3.843 1.925 11.765", "Si 5.768 9.625 13.124", "Si 5.771 11.550 14.484", "Si 7.696 7.701 15.843", "Si 7.695 9.626 17.203", "Si 1.612 5.772 7.761", "Si 1.960 7.697 9.047", "Si 3.880 3.849 10.406", "Si 3.844 5.775 11.764", "Si 5.768 1.925 13.124", "Si 5.771 3.851 14.484", "Si 7.696 11.551 15.843", "Si 7.695 1.927 17.203", "Si 5.461 9.623 7.762", "Si 5.809 11.547 9.049", "Si 0.031 7.699 10.406", "Si 7.693 9.624 11.765", "Si 1.919 5.775 13.124", "Si 1.921 7.700 14.484", "Si 3.846 3.851 15.844", "Si 3.846 5.776 17.204", "Si 5.461 1.923 7.764", "Si 5.810 3.848 9.049", "Si 0.031 11.548 10.406", "Si 7.693 1.925 11.765", "Si 1.919 9.625 13.124", "Si 1.921 11.550 14.484", "Si 3.846 7.701 15.844", "Si 3.846 9.626 17.204", "Si 5.461 5.773 7.765", "Si 5.810 7.699 9.048", "Si 0.031 3.849 10.406", "Si 7.693 5.775 11.765", "Si 1.919 1.925 13.124", "Si 1.921 3.851 14.484", "Si 3.846 11.551 15.844", "Si 3.846 1.927 17.204", "H 0.139 9.620 7.562", "H 2.179 9.625 6.390", "H 0.138 1.923 7.559", "H 2.178 1.923 6.390", "H 0.140 5.771 7.553", "H 2.183 5.771 6.389", "H 6.030 9.625 6.390", "H 3.989 9.624 7.556", "H 3.988 1.925 7.561", "H 6.027 1.922 6.390", "H 6.025 5.771 6.391", "H 3.988 5.775 7.565", "Si 1.921 1.928 18.564", "Si 1.920 3.853 19.925", "Si 3.846 11.552 21.282", "Si 3.846 1.929 22.641", "Si 5.770 9.629 24.003", "Si 5.767 11.552 25.364", "Si 7.695 7.705 26.719", "Si 7.695 9.633 28.072", "Si 1.918 5.780 29.439", "Si 1.900 7.701 30.805", "Si 3.846 3.860 32.159", "Si 1.921 5.777 18.564", "Si 1.921 7.702 19.923", "Si 3.846 3.854 21.283", "Si 3.846 5.779 22.643", "Si 5.768 1.929 24.004", "Si 5.769 3.855 25.363", "Si 7.695 0.009 26.718", "Si 7.695 1.932 28.080", "Si 1.898 9.635 29.456", "Si 1.903 0.017 30.814", "Si 3.846 7.717 32.122", "Si 1.921 9.627 18.563", "Si 1.921 11.552 19.923", "Si 3.846 7.703 21.283", "Si 3.846 9.628 22.643", "Si 5.768 5.781 24.005", "Si 5.767 7.707 25.366", "Si 7.695 3.855 26.719", "Si 7.695 5.779 28.077", "Si 1.921 1.931 29.439", "Si 1.925 3.855 30.797", "Si 3.846 11.549 32.141", "Si 5.771 1.928 18.564", "Si 5.772 3.853 19.925", "Si 7.696 11.553 21.284", "Si 7.695 1.928 22.647", "Si 1.922 9.629 24.003", "Si 1.924 11.552 25.364", "Si 3.846 7.713 26.735", "Si 3.846 9.632 28.113", "Si 5.774 5.780 29.439", "Si 5.792 7.701 30.805", "Si 7.696 3.847 32.147", "Si 5.771 5.777 18.564", "Si 5.771 7.702 19.923", "Si 7.696 3.854 21.288", "Si 7.695 5.781 22.647", "Si 1.924 1.929 24.004", "Si 1.923 3.855 25.363", "Si 3.846 11.547 26.731", "Si 3.846 1.928 28.081", "Si 5.793 9.635 29.456", "Si 5.788 0.017 30.814", "Si 7.696 7.663 32.207", "Si 5.771 9.627 18.564", "Si 5.771 11.552 19.923", "Si 7.696 7.703 21.284", "Si 7.695 9.628 22.644", "Si 1.924 5.781 24.005", "Si 1.924 7.707 25.366", "Si 3.846 3.856 26.725", "Si 3.846 5.783 28.084", "Si 5.770 1.931 29.439", "Si 5.767 3.855 30.797", "Si 7.696 0.062 32.212", "Si 3.846 5.816 33.484", "Si 5.715 2.051 34.915", "Si 5.067 3.882 36.330", "Si 7.696 0.160 37.529", "Si 3.846 9.623 33.500", "Si 5.728 5.677 34.889", "Si 5.848 7.669 36.164", "Si 3.846 1.913 33.493", "Si 5.775 9.633 34.850", "Si 5.764 0.042 36.164", "Si 7.696 7.457 37.642", "Si 7.696 5.706 33.573", "Si 1.977 2.051 34.914", "Si 2.625 3.882 36.330", "Si 3.847 0.038 37.547", "Si 7.696 9.638 33.498", "Si 1.964 5.678 34.889", "Si 1.845 7.670 36.164", "Si 7.696 2.004 33.606", "Si 1.917 9.633 34.850", "Si 1.929 0.042 36.164", "Si 3.846 7.488 37.398", "Sc 5.658 5.599 38.711", "Sc 5.821 2.056 38.577", "Sc 5.681 9.600 38.513", "Si 7.696 8.395 39.878", "Si 7.697 11.017 39.781", "Si 7.696 3.872 39.404", "Si 7.696 1.855 40.668", "Si 7.696 5.890 40.610", "Sc 5.776 0.039 41.721", "Sc 5.789 7.684 41.713", "Sc 5.845 3.830 41.699", "Si 7.696 2.313 43.050", "Si 7.696 5.476 42.960", "Si 7.696 9.639 42.475", "Si 7.696 7.686 43.857", "Si 7.696 0.063 43.862", "Sc 2.035 5.599 38.712", "Sc 1.873 2.056 38.577", "Sc 2.012 9.599 38.513", "Si 3.847 7.567 39.674", "Si 3.847 9.803 40.521", "As 3.847 3.701 39.736", "Si 3.847 0.662 39.845", "Si 3.846 5.752 41.243", "Sc 1.917 0.039 41.721", "Sc 1.905 7.684 41.714", "Sc 1.848 3.829 41.700", "Si 3.847 1.943 42.501", "Si 3.847 4.147 43.561", "Si 3.847 9.565 42.791", "Si 3.847 7.373 43.702", "Si 3.847 0.050 43.917", "Sc 5.756 5.830 44.919", "Sc 5.691 1.903 44.875", "Sc 5.801 9.615 44.775", "Si 7.696 8.104 46.190", "Si 7.696 11.129 46.193", "Si 7.696 3.826 45.490", "Si 7.696 1.894 46.933", "Si 7.696 5.788 46.953", "Sc 5.786 0.126 48.125", "Sc 5.766 7.565 48.108", "Sc 5.785 3.837 47.902", "Si 7.696 2.245 49.281", "Si 7.696 5.432 49.297", "Si 7.696 9.617 48.678", "Si 7.696 7.704 50.158", "Si 7.696 -0.016 50.172", "Sc 5.775 5.949 51.249", "Sc 5.774 1.749 51.249", "Sc 5.771 9.622 51.053", "Si 7.696 8.207 52.542", "Si 7.696 11.018 52.559", "Si 7.696 3.850 51.865", "Si 7.696 1.890 53.252", "Si 7.696 5.809 53.252", "Sc 5.771 0.134 54.376", "Sc 5.771 7.565 54.376", "Sc 5.771 3.849 54.126", "Si 7.696 9.624 54.940", "Sc 1.938 5.830 44.919", "Sc 2.002 1.903 44.875", "Sc 1.892 9.615 44.775", "Si 3.847 8.057 46.077", "Si 3.847 11.005 46.247", "Si 3.847 3.835 45.861", "Si 3.847 1.791 46.989", "Si 3.847 5.854 47.003", "Sc 1.907 0.126 48.125", "Sc 1.927 7.565 48.108", "Sc 1.908 3.837 47.902", "Si 3.847 2.284 49.310", "Si 3.847 5.401 49.320", "Si 3.847 9.625 48.684", "Si 3.847 7.697 50.160", "Si 3.847 -0.007 50.164", "Sc 1.919 5.949 51.249", "Sc 1.919 1.749 51.249", "Sc 1.922 9.622 51.053", "Si 3.847 8.217 52.546", "Si 3.847 11.024 52.549", "Si 3.847 3.847 51.861", "Si 3.847 1.890 53.252", "Si 3.847 5.809 53.252", "Sc 1.922 0.134 54.376", "Sc 1.922 7.565 54.376", "Sc 1.922 3.849 54.126", "Si 3.847 9.624 54.940"]}, "notes_on_the_results": {"warnings": ["On some of the other sites r²SCAN's Fermi level reaches a band edge, which limits their shifts.", "Inside Sc₃Si₅, the lowest site is a distorted one only at the higher density, and the lower density's values take an undistorted one."]}, "run_times": ["r²SCAN relaxation in our DFT code, 40 runs (236 to 237 atoms): 288 to 1,270 s each on 16 vCPUs (AMD EPYC, Intel Xeon).", "search of the dopant's sites with the learned potential PET-MAD (236 atoms): 978 s on 16 vCPUs (Intel Xeon).", "r²SCAN single point in our DFT code, 17 runs (2 to 236 atoms): 3 to 722 s each on 16 vCPUs (AMD EPYC).", "r²SCAN single point in our DFT code, 15 runs (236 to 472 atoms): 353 to 780 s each on 32 vCPUs (AMD EPYC, Intel Xeon).", "HSE06 single point in our DFT code, 11 runs (236 atoms): 104 to 405 s each on 32 vCPUs (AMD EPYC).", "HSE06 single point in our DFT code (236 atoms): 242 s on 16 vCPUs (AMD EPYC).", "r²SCAN relaxation in our DFT code, 6 runs (472 atoms): 457 to 1,443 s each on 32 vCPUs (AMD EPYC).", "run in our DFT code that needed a larger machine (472 atoms): 694 s on 32 vCPUs (AMD EPYC).", "r²SCAN single point in our DFT code (472 atoms): 831 s on 60 vCPUs (Intel Xeon).", "r²SCAN band edges of a bulk crystal in our DFT code, 2 runs (2 atoms): 5 s each on 16 vCPUs (AMD EPYC).", "HSE06 band edges of a bulk crystal in our DFT code (2 atoms): 7 s on 16 vCPUs (AMD EPYC)."]}